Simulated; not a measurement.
{"formula": "(NH4)6Sb4(SO4)3F12", "space_group": "P3", "property": "the electronic and static permittivities, Born charges and optical vibrations at Γ", "method": {"name": "the dielectric response, starting from the crystal as relaxed in BLYP", "program": "our DFT code", "run_in": "BLYP", "as_run": ["Our DFT code calculated the response to a field and the vibrations at Γ by perturbation theory in BLYP, for the relaxed crystal."], "by_quantity": ["birefringence: BLYP, of the electrons alone, at long wavelengths; in size", "refractive index: BLYP, of the electrons alone, at long wavelengths"], "in_general": "Perturbation theory gives the electronic permittivity and, except in most magnets, the Born charges. Where it can't take the ground state's functional, another stands in. Harmonic vibrations give the ions' part. Against measurements, r²SCAN's electronic permittivity was typically 5% off (HSE06's 2%), at worst 31% high or 66% low, and the top frequency 3%. Across 120 crystals, r²SCAN's static permittivity was typically 4% off below 20, and 21% above. Our DFT code gives the electrons' response and force constants. A repeat uses VASP. Our own scripts take slopes where runs give only forces or Berry phases, impose symmetry and sum rules, find the modes, and apply Gonze and Lee's formulas."}, "notes": ["Our DFT code calculated the response to a field and the vibrations at Γ by perturbation theory in BLYP, for the relaxed crystal."], "structure": {"cell": {"a": 18.028, "c": 7.76}, "sites": [["N", "3d", 0.0423, 0.2847, 0], ["N", "3d", 0.0793, 0.4803, 0.6767], ["N", "3d", 0.1032, 0.7294, 0.473], ["N", "3d", 0.2639, 0.2108, 0.7896], ["N", "3d", 0.3921, 0.105, 0.3505], ["N", "3d", 0.4455, 0.3874, 0.1628], ["H", "3d", 0.0032, 0.5627, 0.1695], ["H", "3d", 0.0489, 0.2597, 0.1147], ["H", "3d", 0.0037, 0.7898, 0.7563], ["H", "3d", 0.0694, 0.2683, 0.9002], ["H", "3d", 0.0784, 0.4774, 0.5422], ["H", "3d", 0.0568, 0.6695, 0.5139], ["H", "3d", 0.0911, 0.5392, 0.7202], ["H", "3d", 0.0736, 0.3512, 0.0132], ["H", "3d", 0.1253, 0.4676, 0.7229], ["H", "3d", 0.0729, 0.7651, 0.4498], ["H", "3d", 0.1309, 0.726, 0.3595], ["H", "3d", 0.149, 0.758, 0.5684], ["H", "3d", 0.2562, 0.1529, 0.7496], ["H", "3d", 0.2715, 0.2163, 0.9231], ["H", "3d", 0.2831, 0.0219, 0.9746], ["H", "3d", 0.3174, 0.2596, 0.7275], ["H", "3d", 0.3369, 0.1056, 0.3159], ["H", "3d", 0.3892, 0.0484, 0.3127], ["H", "3d", 0.3864, 0.3315, 0.1672], ["H", "3d", 0.3991, 0.1104, 0.4827], ["H", "3d", 0.4449, 0.1557, 0.2954], ["H", "3d", 0.4142, -0.0195, 0.7184], ["H", "3d", 0.4833, 0.3883, 0.2654], ["H", "3d", 0.4766, 0.3917, 0.0489], ["Sb", "1a", 0, 0, -0.0234], ["Sb", "1b", "1/3", "2/3", 0.4837], ["Sb", "1c", "2/3", "1/3", 0.3613], ["Sb", "3d", 0.0275, 0.1648, 0.5159], ["Sb", "3d", 0.2042, 0.7086, 0.9553], ["Sb", "3d", 0.4958, 0.1786, 0.8697], ["S", "3d", 0.1323, 0.5106, 0.2122], ["S", "3d", 0.2008, 0.1617, 0.2497], ["S", "3d", 0.4889, 0.3389, 0.6134], ["O", "3d", 0.0067, 0.8124, 0.4207], ["O", "3d", 0.0108, 0.878, 0.1422], ["O", "3d", 0.0593, 0.4485, 0.3212], ["O", "3d", 0.1341, 0.4699, 0.0428], ["O", "3d", 0.121, 0.5874, 0.1773], ["O", "3d", 0.2155, 0.087, 0.2849], ["O", "3d", 0.2162, 0.5393, 0.3017], ["O", "3d", 0.2776, 0.2307, 0.1592], ["O", "3d", 0.4083, 0.3431, 0.5982], ["O", "3d", 0.4663, 0.2457, 0.6189], ["O", "3d", 0.5351, 0.3808, 0.7791], ["O", "3d", 0.5456, 0.3813, 0.4599], ["F", "3d", 0.0708, 0.27, 0.3744], ["F", "3d", 0.0937, 0.6338, 0.8334], ["F", "3d", 0.0987, 0.0258, 0.815], ["F", "3d", 0.1138, 0.2375, 0.7022], ["F", "3d", 0.1451, 0.7532, 0.0989], ["F", "3d", 0.2045, 0.4262, 0.7674], ["F", "3d", 0.2367, 0.649, 0.6449], ["F", "3d", 0.2468, 0.0515, 0.6363], ["F", "3d", 0.3784, 0.1485, 0.9608], ["F", "3d", 0.4323, 0.0848, 0.6976], ["F", "3d", 0.4821, 0.0848, 0.0298], ["F", "3d", 0.566, 0.2612, 0.2089]], "relaxed_in": "BLYP", "starting_structure": "one from the Crystallography Open Database (Waskowska and Lis, Acta Crystallographica C (39,1983-), 1988), to which we added H by geometry, and in which we moved one misplaced Sb site"}, "values": {"electronic_permittivity": 2.44, "static_permittivity": 9.9, "refractive_index": 1.561, "birefringence": 0.015, "lowest_optical_vibration_at_Γ_in_cm⁻¹": 22, "highest_vibration_at_Γ_without_the_longitudinal_shift_in_cm⁻¹": 3368, "highest_vibration_at_Γ_with_the_longitudinal_shift_in_cm⁻¹": 3368}, "notes_on_the_results": {"notes": ["Electronic permittivity ε∞, with the ions held: 2.42 in the plane of a and b and 2.47 along c, with a mean of 2.44. Well below the gap and above the vibrations, the mean gives a refractive index of 1.561, and the birefringence is 0.015, with the higher index for a field along c.", "Born charges in e, as means over directions, with their range over an element's sites: N −0.65 to −0.57, H +0.41 to +0.62, Sb +3.36 to +3.66, S +3.59 to +3.63, O −1.66 to −1.57, F −1.19 to −1.00.", "Static permittivity, with the ions free and the cell held: 10.1 in the plane of a and b and 9.35 along c, with a mean of 9.87. Of the 7.43 that the ions add to the mean, 0.41 comes from the vibration at 102 cm⁻¹ (kinetic energy 40% O, 20% N, 18% F and 10% Sb). The lowest vibration that adds 0.1 or more is at 50 cm⁻¹ (33% F, 29% Sb and 24% O), and adds 0.27. The polar vibrations' mean frequency, weighted by what each adds and taken over inverse squares, is 87 cm⁻¹. That leaves out those under 28 cm⁻¹, which together add only 0.09.", "Optical vibrations at Γ, without the longitudinal shift, run from 22 to 3368 cm⁻¹, and number 546. The lowest one's kinetic energy is 29% F, 27% O and 27% Sb, and the highest one's 92% H. With the field that a long polar wave brings, the highest frequency in any direction is 3368 cm⁻¹."]}, "run_times": {"this_calculation": ["Our DFT code, BLYP DFPT Γ-point phonons, permittivity and Born charges with their ground state (183 atoms, 9 k-points): 17 h on 32 vCPUs (Intel Xeon)."]}}